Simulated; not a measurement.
{"formula": "Y2CoPt3Ga4", "space_group": "P-4m2", "property": "magnetic ground state among collinear orders", "method": {"name": "r²SCAN", "program": "dft", "known_error": "On metals of V to Ni other than oxides and halides in our tests, it told rightly whether a magnet has a net moment or is an antiferromagnet in 82 of 96, made strong magnets' net moments 14% too large on average, and gave moments to 13 of 22 that have no magnetic order. Its competing phases and elements may have used any of our builds. Put on one zero, their energies agreed within 0.13 meV per atom in nine of ten, but about one magnetic run in fifty ended in another state."}, "notes": ["The moments are spins alone, and a site's is that within a sphere whose radius is about 0.4 of its atom's shortest bond.", "The values with spin–orbit coupling rest on a further run, with no atom moved and the spins started along c. All the others leave it out.", "r²SCAN puts the magnetic metals Cr, Fe and Co too low in energy beside many of their compounds, so one that has been made can seem unstable, most of all where that element is among its competing phases.", "Plain r²SCAN's moments in the antiferromagnetic metals that we tested were about right where the measured ones are large, but 1 to 2 μB too high where those are about 2 μB or less. Plain r²SCAN also gives moments, small or large, to many metals that have no magnetic order."], "caution": "Some of these results are doubtful; see the notes after them.", "structure": {"cell": {"a": 4.112, "c": 10.59}, "sites": [["Y", "2g", 0, 0.5, 0.2404], ["Co", "1a", 0, 0, 0], ["Pt", "1b", 0.5, 0.5, 0], ["Pt", "2g", 0, 0.5, 0.6403], ["Ga", "1c", 0.5, 0.5, 0.5], ["Ga", "1d", 0, 0, 0.5], ["Ga", "2g", 0, 0.5, 0.8736]], "relaxed_in": "r²SCAN", "starting_structure": "a calculated one from the Alexandria database"}, "values": {"magnetic_order": "antiferromagnetic", "kind_of_order_is_decided_in_this_method": true, "net_moment_μB_per_formula_unit": 0.0, "site_moments_μB": {"Co": [1.31, -1.31]}, "with_spin_orbit": {"sizes_of_spin_moments_μB": {"Co": 1.29}}, "without_it_on_the_same_k_points": {"sizes_of_spin_moments_μB": {"Co": 1.3}}, "list_of_orders": [{"order": "the ground state's order (spins opposed in half of the Co–Co pairs at 4.09 Å and none at 10.64 Å)", "energy_meV_per_magnetic_atom": -82}, {"order": "spins opposed in half of the Co–Co pairs at 4.09 Å and all at 10.64 Å", "energy_meV_per_magnetic_atom": -79}, {"order": "spins opposed in all of the Co–Co pairs at 4.09 Å and none at 10.64 Å", "energy_meV_per_magnetic_atom": -23}, {"order": "spins opposed in all of the Co–Co pairs at 4.09 Å and all at 10.64 Å", "energy_meV_per_magnetic_atom": -9.3}, {"order": "parallel spins (0.3 μB on Co)", "energy_meV_per_magnetic_atom": 0}]}, "ground_state": {"method": "r²SCAN", "program": "dft", "energy_above_hull_meV_per_atom": 46}, "notes_on_the_results": {"notes": ["By their coarse meshes of k-points, the list's energies can be several meV off.", "Spins are opposed in half of the Co–Co pairs at 4.11 Å and in all at 5.81 Å. The spins form alternating (100) layers, 4.1 Å apart.", "This is the lowest state found from eight collinear starts. The list's distances and energies, per Co, are from rougher runs with fewer k-points, on the structure to which parallel spins first relaxed. With the two compared states relaxed and with the full k-points, this state lies 46 meV per Co below parallel spins. The list leaves out further states, from +1.1 up.", "Parallel spins gain 14.7 meV per Co over the state without moments, to which they first led, when they are relaxed from the opposed order's symmetrised structure and larger moments. That shifts atoms by up to 0.05 Å, and the gain includes any tilts or other moves that come with it. The comparison of the orders is with that state."]}}